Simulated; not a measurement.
{"formula": "Ni2SbTe2", "space_group": "P6_3/mmc", "property": "shifts of the vibrations at Γ with pressure", "method": {"name": "harmonic modes at Γ, from force constants by displacements in r²SCAN+rVV10, in cells with 2% less and more volume, with the shape and atoms relaxed", "program": "The DFT code, with our own scripts for the modes and their slopes", "known_error": "In our only test on a metal, Sb, the slope was nearly twice the measured one, while in 14 insulators without moments, half of 62 measured slopes, all under 10 cm⁻¹ per GPa, were met within 0.4."}, "notes": ["A Grüneisen parameter is −d ln ν/d ln V, and a slope is that times the frequency over the bulk modulus, both at zero pressure and 0 K.", "Under 50 cm⁻¹ neither a Grüneisen parameter nor a slope counts as a value, since a small error in the forces can change them much.", "In our tests, two codes' Grüneisen parameters differed by up to 0.15 for lines above 170 cm⁻¹, and mostly by up to 0.4 for those from 90 to 150, and none under 90 was compared. For a line near 90 cm⁻¹ that pressure softens fast, they were −5.9 and −4.4.", "In our tests on 20 non-magnetic metals in r²SCAN, 1.5 times the k-points along each axis changed the highest line's Grüneisen parameter by 3% or less in 18, and by 10 and 14% in the other two.", "The k-points can move a metal's low modes far: in our tests a denser mesh raised one by half in one metal, and made a large imaginary one real in another.", "The values leave out spin–orbit coupling."], "caution": "Some of these results are doubtful; see the notes after them.", "values": {"highest_mode_slope_cm-1_per_GPa": 3.0, "highest_mode_gruneisen_parameter": 0.56, "least_gruneisen_parameter_of_modes_from_50_cm-1": 0.29, "modes": [{"frequency_cm-1": 24, "symmetry": "E2g", "allowed_in": "Raman", "gruneisen_parameter": null, "slope_cm-1_per_GPa": null, "kinetic_energy_and_motion": "Te 50%, Sb 26%, Ni 24%"}, {"frequency_cm-1": 34, "symmetry": "B1g", "allowed_in": "neither Raman nor infrared", "gruneisen_parameter": null, "slope_cm-1_per_GPa": null, "kinetic_energy_and_motion": "Te 50%, Ni 25%, Sb 25%"}, {"frequency_cm-1": 61, "symmetry": "E2u", "allowed_in": "neither Raman nor infrared", "gruneisen_parameter": 0.6, "slope_cm-1_per_GPa": 0.8, "kinetic_energy_and_motion": "Te 76%, Ni 24%"}, {"frequency_cm-1": 67, "symmetry": "E1g", "allowed_in": "Raman", "gruneisen_parameter": 1.4, "slope_cm-1_per_GPa": 2.2, "kinetic_energy_and_motion": "Te 77%, Ni 23%"}, {"frequency_cm-1": 106, "symmetry": "B2u", "allowed_in": "neither Raman nor infrared", "gruneisen_parameter": 0.5, "slope_cm-1_per_GPa": 1.2, "kinetic_energy_and_motion": "Te 92%"}, {"frequency_cm-1": 115, "symmetry": "A1g", "allowed_in": "Raman", "gruneisen_parameter": 0.9, "slope_cm-1_per_GPa": 2.6, "kinetic_energy_and_motion": "Te 93%"}, {"frequency_cm-1": 119, "symmetry": "E2g", "allowed_in": "Raman", "gruneisen_parameter": 0.9, "slope_cm-1_per_GPa": 2.5, "kinetic_energy_and_motion": "Sb 59%, Te 40%"}, {"frequency_cm-1": 119, "symmetry": "E1u", "allowed_in": "infrared", "gruneisen_parameter": 0.8, "slope_cm-1_per_GPa": 2.3, "kinetic_energy_and_motion": "Sb 61%, Te 38%"}, {"frequency_cm-1": 145, "symmetry": "B1g", "allowed_in": "neither Raman nor infrared", "gruneisen_parameter": 0.4, "slope_cm-1_per_GPa": 1.4, "kinetic_energy_and_motion": "Sb 71%, Te 28%"}, {"frequency_cm-1": 148, "symmetry": "A2u", "allowed_in": "infrared", "gruneisen_parameter": 0.8, "slope_cm-1_per_GPa": 2.6, "kinetic_energy_and_motion": "Sb 73%, Te 25%"}, {"frequency_cm-1": 195, "symmetry": "E1g", "allowed_in": "Raman", "gruneisen_parameter": 0.46, "slope_cm-1_per_GPa": 2.1, "kinetic_energy_and_motion": "Ni 77%, Te 23%; stretches Ni–Te"}, {"frequency_cm-1": 195, "symmetry": "A2u", "allowed_in": "infrared", "gruneisen_parameter": 0.36, "slope_cm-1_per_GPa": 1.7, "kinetic_energy_and_motion": "Ni 75%, Te 23%; stretches Ni–Te and Ni–Sb"}, {"frequency_cm-1": 198, "symmetry": "E2u", "allowed_in": "neither Raman nor infrared", "gruneisen_parameter": 0.67, "slope_cm-1_per_GPa": 3.1, "kinetic_energy_and_motion": "Ni 76%, Te 24%; stretches Ni–Te"}, {"frequency_cm-1": 199, "symmetry": "B1g", "allowed_in": "neither Raman nor infrared", "gruneisen_parameter": 0.29, "slope_cm-1_per_GPa": 1.4, "kinetic_energy_and_motion": "Ni 74%, Te 22%; stretches Ni–Te and Ni–Sb"}, {"frequency_cm-1": 221, "symmetry": "E2g", "allowed_in": "Raman", "gruneisen_parameter": 0.56, "slope_cm-1_per_GPa": 2.9, "kinetic_energy_and_motion": "Ni 75%; stretches Ni–Sb and Ni–Te"}, {"frequency_cm-1": 221, "symmetry": "B2u", "allowed_in": "neither Raman nor infrared", "gruneisen_parameter": 0.73, "slope_cm-1_per_GPa": 3.8, "kinetic_energy_and_motion": "Ni 92%; stretches Ni–Te and Ni–Sb"}, {"frequency_cm-1": 223, "symmetry": "E1u", "allowed_in": "infrared", "gruneisen_parameter": 0.69, "slope_cm-1_per_GPa": 3.6, "kinetic_energy_and_motion": "Ni 75%; stretches Ni–Sb and Ni–Te"}, {"frequency_cm-1": 225, "symmetry": "A1g", "allowed_in": "Raman", "gruneisen_parameter": 0.56, "slope_cm-1_per_GPa": 3.0, "kinetic_energy_and_motion": "Ni 93%; stretches Ni–Te and Ni–Sb"}], "bulk_modulus_GPa": 42, "percent_change_of_axes_for_1_percent_of_volume": {"a": 0.07, "c": 0.85}}, "structure": {"cell": {"a": 3.889, "c": 15.902}, "sites": [["Ni", "4e", 0, 0, 0.1675], ["Sb", "2c", "1/3", "2/3", 0.25], ["Te", "4f", "1/3", "2/3", 0.5914]], "relaxed_in": "r²SCAN+rVV10", "starting_structure": "a measured one from the Crystallography Open Database"}, "ground_state": {"method": "r²SCAN+rVV10", "program": "dft", "energy_above_hull_meV_per_atom": 0, "magnetic_order": "none"}, "notes_on_the_results": {"notes": ["If it's really a metal, free electrons largely hide the infrared lines.", "A separate calculation of its harmonic spectrum, by frozen waves, found no imaginary mode at its own wavevectors."]}, "run_times": {"this_property": ["r²SCAN+rVV10 relaxation in a fixed cell, 7 runs (10 atoms, 676 k-points): from 10 s (1 step) to 22 s (4 steps) on 16 vCPUs (AMD EPYC), summing to 1.7 min.", "r²SCAN+rVV10 finite-difference Γ-point phonons with their ground state, 3 runs (10 atoms, 676 k-points): 3.7 to 3.8 min each on 16 vCPUs (AMD EPYC), summing to 11 min.", "Together these used 3.4 vCPU-hours."]}}